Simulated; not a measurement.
{"series": "Wet etching by peracetic acid, as an oxidant, with 3 further water molecules: Si–SiH₃, with H or F on the centre", "what_changes": "the number of F groups on the centre", "about": "These values are gathered from the members' own records, and the series may have further members that aren't given here. A pair of members is compared in the methods that have both. The methods disagree on it if two put it in opposite orders, each by more than any stated margin, and it's otherwise too close to tell if one is within that margin. Signs are counted likewise. A percentage is null where the mean size is within the margin. Agreement between methods doesn't show that they're right.", "quantities": [{"quantity": "the free-energy barrier at 25 °C, in kJ/mol, as the largest rise from the separate reactants, their complex or an intermediate", "methods_and_checks": ["Each cluster is a free molecule, whose name gives the bond that breaks after a dash, or as atoms 1 and 2 of its SMILES, and one step's rate isn't a film's etch rate. The functionals' values are def2-TZVPD single points by PySCF 2.15.1, in SMD water unless another continuum is named, on B3LYP-D4's structures, which a learned potential proposed, and with B3LYP-D4's vibrations. Any CCSD(T) is Psi4 1.11's DLPNO, with MP2's correction to the basis limit and ωB97M-V's solvation. The separate reactants are the cluster alone, and the etchant with its waters, each at 1 mol/L but for water, which is pure. Every method's barrier is along the path whose top is the lowest found by ωB97M-V, though it may start from a minimum beside that path, and every method's highest free energy is on that same path, which needn't be the lowest by the other methods. These calculations missed their check against measurements. ωB97M-V's barriers are 13 kJ/mol (17%) off on average for molecules in water, and order 49 of 53 clearly different pairs rightly, but its differences are about as far off as the measured ones are large. Against films' etch rates it's 27 kJ/mol (30%) off for Si, Ge and their compounds, and 44 (54%) too low for metals' oxides. It orders only 24 of 35 clear pairs of films rightly, and wrongly makes nitride faster than silica in dilute HF, and Ge slower than Si in H₂O₂.", "In our oxidations by peroxides, ωB97M-V is on average 14 kJ/mol (about 12% of the barrier) above CCSD(T) at 100 highest saddles whose O–O is over 1.7 Å, by up to 49, but on average level with it at 292 shorter ones. So a barrier with a long O–O is probably too high, and its choice between two mechanisms with unlike O–O lengths is unreliable.", "The products' complex is the lowest oxidised form that was found, which may lie further steps beyond the last saddle."], "members": [{"member": "SiH₃–SiH₃", "note": "Oxidation in one step.", "ωB97M-V": 117.0, "PBE0-D3(BJ)": 103.9, "r²SCAN-D4": 75.4, "LC-ωPBE-D3(BJ)": 135.6, "CCSD(T)": 115.1, "ωB97M-V in C-PCM": 133.7}, {"member": "SiH₂F–SiH₃", "note": "Oxidation in several steps.", "ωB97M-V": 76.2, "PBE0-D3(BJ)": 61.5, "r²SCAN-D4": 28.0, "LC-ωPBE-D3(BJ)": 93.9, "ωB97M-V in C-PCM": 87.0}, {"member": "SiHF₂–SiH₃", "note": "Oxidation in several steps.", "ωB97M-V": 57.2, "PBE0-D3(BJ)": 43.0, "r²SCAN-D4": 22.6, "LC-ωPBE-D3(BJ)": 75.3, "ωB97M-V in C-PCM": 75.6}, {"member": "SiF₃–SiH₃", "note": "Oxidation in several steps.", "ωB97M-V": 52.5, "PBE0-D3(BJ)": 39.0, "r²SCAN-D4": 27.9, "LC-ωPBE-D3(BJ)": 71.8, "ωB97M-V in C-PCM": 63.3}], "agreement": {"margin": 4.0, "all methods": {"on_each_member's_sign": {"agree": 4, "disagree": 0}, "on_each_pair's_order": {"agree": 4, "disagree": 1, "too_close_to_tell": 1}}, "PBE0-D3(BJ) against ωB97M-V": {"on_each_member's_sign": {"agree": 4, "disagree": 0}, "on_each_pair's_order": {"agree": 5, "disagree": 0, "too_close_to_tell": 1}, "mean_difference": -13.9, "mean_absolute_difference_as_percent_of_the_mean_size": 18.3, "mean_absolute_difference_in_changes_between_members_as_percent_of_their_mean_size": 2.6}, "r²SCAN-D4 against ωB97M-V": {"on_each_member's_sign": {"agree": 4, "disagree": 0}, "on_each_pair's_order": {"agree": 4, "disagree": 1, "too_close_to_tell": 1}, "mean_difference": -37.2, "mean_absolute_difference_as_percent_of_the_mean_size": 49.2, "mean_absolute_difference_in_changes_between_members_as_percent_of_their_mean_size": 36.6}, "LC-ωPBE-D3(BJ) against ωB97M-V": {"on_each_member's_sign": {"agree": 4, "disagree": 0}, "on_each_pair's_order": {"agree": 5, "disagree": 0, "too_close_to_tell": 1}, "mean_difference": 18.4, "mean_absolute_difference_as_percent_of_the_mean_size": 24.3, "mean_absolute_difference_in_changes_between_members_as_percent_of_their_mean_size": 2.5}, "ωB97M-V in C-PCM against ωB97M-V": {"on_each_member's_sign": {"agree": 4, "disagree": 0}, "on_each_pair's_order": {"agree": 6, "disagree": 0}, "mean_difference": 14.2, "mean_absolute_difference_as_percent_of_the_mean_size": 18.7, "mean_absolute_difference_in_changes_between_members_as_percent_of_their_mean_size": 13.5}}}, {"quantity": "the path's highest free energy above the separate reactants at 25 °C, in kJ/mol", "methods_and_checks": ["Each cluster is a free molecule, whose name gives the bond that breaks after a dash, or as atoms 1 and 2 of its SMILES, and one step's rate isn't a film's etch rate. The functionals' values are def2-TZVPD single points by PySCF 2.15.1, in SMD water unless another continuum is named, on B3LYP-D4's structures, which a learned potential proposed, and with B3LYP-D4's vibrations. Any CCSD(T) is Psi4 1.11's DLPNO, with MP2's correction to the basis limit and ωB97M-V's solvation. The separate reactants are the cluster alone, and the etchant with its waters, each at 1 mol/L but for water, which is pure. Every method's barrier is along the path whose top is the lowest found by ωB97M-V, though it may start from a minimum beside that path, and every method's highest free energy is on that same path, which needn't be the lowest by the other methods. These calculations missed their check against measurements. ωB97M-V's barriers are 13 kJ/mol (17%) off on average for molecules in water, and order 49 of 53 clearly different pairs rightly, but its differences are about as far off as the measured ones are large. Against films' etch rates it's 27 kJ/mol (30%) off for Si, Ge and their compounds, and 44 (54%) too low for metals' oxides. It orders only 24 of 35 clear pairs of films rightly, and wrongly makes nitride faster than silica in dilute HF, and Ge slower than Si in H₂O₂.", "In our oxidations by peroxides, ωB97M-V is on average 14 kJ/mol (about 12% of the barrier) above CCSD(T) at 100 highest saddles whose O–O is over 1.7 Å, by up to 49, but on average level with it at 292 shorter ones. So a barrier with a long O–O is probably too high, and its choice between two mechanisms with unlike O–O lengths is unreliable.", "The products' complex is the lowest oxidised form that was found, which may lie further steps beyond the last saddle."], "members": [{"member": "SiH₃–SiH₃", "ωB97M-V": 117.0, "PBE0-D3(BJ)": 103.9, "r²SCAN-D4": 75.4, "LC-ωPBE-D3(BJ)": 135.6, "CCSD(T)": 115.1, "ωB97M-V in C-PCM": 133.7}, {"member": "SiH₂F–SiH₃", "ωB97M-V": 76.2, "PBE0-D3(BJ)": 61.5, "r²SCAN-D4": 28.0, "LC-ωPBE-D3(BJ)": 93.9, "ωB97M-V in C-PCM": 87.0}, {"member": "SiHF₂–SiH₃", "ωB97M-V": 57.2, "PBE0-D3(BJ)": 43.0, "r²SCAN-D4": 22.6, "LC-ωPBE-D3(BJ)": 75.3, "ωB97M-V in C-PCM": 75.6}, {"member": "SiF₃–SiH₃", "ωB97M-V": 52.5, "PBE0-D3(BJ)": 39.0, "r²SCAN-D4": 27.9, "LC-ωPBE-D3(BJ)": 71.8, "ωB97M-V in C-PCM": 63.3}], "agreement": {"margin": 4.0, "all methods": {"on_each_member's_sign": {"agree": 4, "disagree": 0}, "on_each_pair's_order": {"agree": 4, "disagree": 1, "too_close_to_tell": 1}}, "PBE0-D3(BJ) against ωB97M-V": {"on_each_member's_sign": {"agree": 4, "disagree": 0}, "on_each_pair's_order": {"agree": 5, "disagree": 0, "too_close_to_tell": 1}, "mean_difference": -13.9, "mean_absolute_difference_as_percent_of_the_mean_size": 18.3, "mean_absolute_difference_in_changes_between_members_as_percent_of_their_mean_size": 2.6}, "r²SCAN-D4 against ωB97M-V": {"on_each_member's_sign": {"agree": 4, "disagree": 0}, "on_each_pair's_order": {"agree": 4, "disagree": 1, "too_close_to_tell": 1}, "mean_difference": -37.2, "mean_absolute_difference_as_percent_of_the_mean_size": 49.2, "mean_absolute_difference_in_changes_between_members_as_percent_of_their_mean_size": 36.6}, "LC-ωPBE-D3(BJ) against ωB97M-V": {"on_each_member's_sign": {"agree": 4, "disagree": 0}, "on_each_pair's_order": {"agree": 5, "disagree": 0, "too_close_to_tell": 1}, "mean_difference": 18.4, "mean_absolute_difference_as_percent_of_the_mean_size": 24.3, "mean_absolute_difference_in_changes_between_members_as_percent_of_their_mean_size": 2.5}, "ωB97M-V in C-PCM against ωB97M-V": {"on_each_member's_sign": {"agree": 4, "disagree": 0}, "on_each_pair's_order": {"agree": 6, "disagree": 0}, "mean_difference": 14.2, "mean_absolute_difference_as_percent_of_the_mean_size": 18.7, "mean_absolute_difference_in_changes_between_members_as_percent_of_their_mean_size": 13.5}}}, {"quantity": "the free energy of the whole reaction with the neutral reagent, between separate molecules with no explicit water at 25 °C, in kJ/mol", "methods_and_checks": ["Each cluster is a free molecule, whose name gives the bond that breaks after a dash, or as atoms 1 and 2 of its SMILES, and one step's rate isn't a film's etch rate. The functionals' values are def2-TZVPD single points by PySCF 2.15.1, in SMD water unless another continuum is named, on B3LYP-D4's structures, which a learned potential proposed, and with B3LYP-D4's vibrations. Any CCSD(T) is Psi4 1.11's DLPNO, with MP2's correction to the basis limit and ωB97M-V's solvation. The separate reactants are the cluster alone, and the etchant with its waters, each at 1 mol/L but for water, which is pure.", "Against eight measured equilibria, ωB97M-V's net reactions are 28 kJ/mol (109%) too favourable for the four in which HF replaces a borate's OH, and 6 (47%) off on average for the rest."], "members": [{"member": "SiH₃–SiH₃", "ωB97M-V": -506.0, "PBE0-D3(BJ)": -476.6, "r²SCAN-D4": -483.1, "LC-ωPBE-D3(BJ)": -495.3, "CCSD(T)": -512.7, "ωB97M-V in C-PCM": -506.3}, {"member": "SiH₂F–SiH₃", "ωB97M-V": -539.2, "PBE0-D3(BJ)": -510.3, "r²SCAN-D4": -518.0, "LC-ωPBE-D3(BJ)": -528.2, "CCSD(T)": -546.9, "ωB97M-V in C-PCM": -539.6}, {"member": "SiHF₂–SiH₃", "ωB97M-V": -555.5, "PBE0-D3(BJ)": -527.7, "r²SCAN-D4": -536.1, "LC-ωPBE-D3(BJ)": -544.7, "CCSD(T)": -564.6, "ωB97M-V in C-PCM": -556.1}, {"member": "SiF₃–SiH₃", "ωB97M-V": -537.2, "PBE0-D3(BJ)": -511.5, "r²SCAN-D4": -520.2, "LC-ωPBE-D3(BJ)": -527.6, "CCSD(T)": -548.6, "ωB97M-V in C-PCM": -538.1}], "agreement": {"margin": 4.0, "all methods": {"on_each_member's_sign": {"agree": 4, "disagree": 0}, "on_each_pair's_order": {"agree": 5, "disagree": 0, "too_close_to_tell": 1}}, "PBE0-D3(BJ) against ωB97M-V": {"on_each_member's_sign": {"agree": 4, "disagree": 0}, "on_each_pair's_order": {"agree": 5, "disagree": 0, "too_close_to_tell": 1}, "mean_difference": 28.0, "mean_absolute_difference_as_percent_of_the_mean_size": 5.2, "mean_absolute_difference_in_changes_between_members_as_percent_of_their_mean_size": 8.1}, "r²SCAN-D4 against ωB97M-V": {"on_each_member's_sign": {"agree": 4, "disagree": 0}, "on_each_pair's_order": {"agree": 5, "disagree": 0, "too_close_to_tell": 1}, "mean_difference": 20.1, "mean_absolute_difference_as_percent_of_the_mean_size": 3.8, "mean_absolute_difference_in_changes_between_members_as_percent_of_their_mean_size": 13.0}, "LC-ωPBE-D3(BJ) against ωB97M-V": {"on_each_member's_sign": {"agree": 4, "disagree": 0}, "on_each_pair's_order": {"agree": 5, "disagree": 0, "too_close_to_tell": 1}, "mean_difference": 10.5, "mean_absolute_difference_as_percent_of_the_mean_size": 2.0, "mean_absolute_difference_in_changes_between_members_as_percent_of_their_mean_size": 2.9}, "CCSD(T) against ωB97M-V": {"on_each_member's_sign": {"agree": 4, "disagree": 0}, "on_each_pair's_order": {"agree": 5, "disagree": 0, "too_close_to_tell": 1}, "mean_difference": -8.72, "mean_absolute_difference_as_percent_of_the_mean_size": 1.6, "mean_absolute_difference_in_changes_between_members_as_percent_of_their_mean_size": 10.3}, "ωB97M-V in C-PCM against ωB97M-V": {"on_each_member's_sign": {"agree": 4, "disagree": 0}, "on_each_pair's_order": {"agree": 5, "disagree": 0, "too_close_to_tell": 1}, "mean_difference": -0.55, "mean_absolute_difference_as_percent_of_the_mean_size": 0.1, "mean_absolute_difference_in_changes_between_members_as_percent_of_their_mean_size": 1.3}}}]}